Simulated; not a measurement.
{"formula": "MgZnSe2", "space_group": "P-4m2", "property": "a dopant's or impurity's charge states, levels and formation energy", "of": {"defect": "Si on Zn's site"}, "series": ["Guests on Zn's site in MgZnSe2 (P-4m2)", "Si on Zn's site in different crystals"], "results": {"r²SCAN+rVV10": {"method": {"name": "r²SCAN+rVV10 supercell at one k-point, searched from several starting structures in PBEsol, corrected for its size, and set against HSE06's band edges, with the energies of the states that are stable or nearly so from a larger supercell of 96 atoms", "program": "VASP 6.6.1 for the supercells and the alignment of the band edges, and our DFT code for the host's permittivities, gap in HSE06 and competing phases, with our own scripts for the search, the relaxations and the size correction", "known_error": "As it's run here, against 16 measured levels of s and p elements on a site (12 in Si or Ge), this method was 0.09 eV off on average, or 7% of the gap (34% at worst), where guessing mid-gap is 31% off. That passed our mark. It gave no value for 2 more. The tests of the method as it's run here weren't blind: the calculation, and our rules for which values count, were refined after results on those cases had been seen, though nothing was fitted to them. Formation energies were checked only for 8 interstitial 3d metals in Si, and were 0.43 eV (16%) from measured ones on average, and mostly too low.", "formation_energies": "They are VASP's, all lowered by 0.03 eV, which is our DFT code's difference from it on single points at a charge of +2, each with its own elements. That is because VASP's PAW files here are lighter."}, "values": {"host_band_gap_in_HSE06_eV": 2.94, "stable_charges": [2, 0], "further_charges_may_be_stable": true, "transition_levels": [{"charges": "+2/0", "above_valence_band_eV": 1.86, "below_conduction_band_eV": 1.08}], "formation_energy_with_fermi_level_at_valence_band_top_eV": {"+2": -1.66, "+1": 0.22, "0": 2.07, "-1": 5.22}, "formation_energy_with_fermi_level_in_mid_gap_eV": 1.28, "growth_for_these_energies": {"favours_the_defect": "most", "chemical_potentials_from_elements_at_0_K_eV": {"Si": 0.0, "Zn": -0.81}, "in_equilibrium_with": ["the phases into which the crystal would decompose, in its place", "elemental Si", "solid ZnSe from the Materials Project", "solid Mg₂SiSe₄ from the Materials Project", "solid MgSe from the Materials Project"]}, "capture_of_a_carrier": {"charge_before": 0, "captures": "hole", "zero_phonon_line_eV": 1.85, "relaxation_energy_eV": 1.29, "mean_phonon_energy_meV": null, "huang_rhys_factor": null, "classical_barrier_to_nonradiative_capture_eV": null, "emission_peak_if_radiative_eV": null, "emission_width_at_300_K_eV": null}}, "bader_charges": {"method": "Bader's partition of r²SCAN+rVV10's density in our DFT code, on VASP's structures and spins, in units of e. They are usually much smaller than formal charges.", "by_the_cell's_charge": {"+2": {"guest": 2.22, "atom_that_it_replaces": 0.85, "nearest_neighbours": [{"element": "Se", "count": 4, "mean_charge": -1.28, "in_the_perfect_crystal": -1.25}]}, "0": {"guest": 0.84, "atom_that_it_replaces": 0.85, "nearest_neighbours": [{"element": "Mg", "count": 1, "mean_charge": 1.65, "in_the_perfect_crystal": 1.64}, {"element": "Se", "count": 3, "mean_charge": -1.24, "in_the_perfect_crystal": -1.25}]}}}, "second_code": {"method": "Our DFT code repeated the stable states in r²SCAN+rVV10 as single points on VASP's structures and spins, with its own PAW files and its own energies of the elements. It then searched each for a lower electronic state, with the spin free and the atoms held. The structures, the band edges, any change in a larger supercell and any hydrogen-like estimate are taken from the first calculation, so those aren't checked.", "levels_above_valence_band": {"(+2/0)": {"VASP_eV": 1.86, "dft_eV": 1.88, "difference_as_percent_of_the_gap": 0.4}}, "formation_energy_from_the_elements_in_mid_gap": {"VASP_eV": 2.12, "dft_eV": 2.1, "difference_as_percent": -1.2}, "search_by_charge": {"+2": "It found no state more than 0.05 eV lower.", "0": "It found no state more than 0.05 eV lower."}}, "g0w0": {"method": "Our DFT code ran G₀W₀ from r²SCAN, without spin–orbit coupling, on the host's own cell, with a k-mesh of 4×4×3, and on the defect's closed shells, with the supercell's 48 sites and one k-point. A closed shell's quasiparticle gives the level with the atoms held, and our own code corrects that for the cell's size, taking its charge as a point. VASP's energy of the relaxation that follows is added where an electron leaves, and subtracted where one arrives. A level that takes several electrons at once is the mean of its steps. These levels weren't converged in the cell's size or checked against measurements, and a d or f level can depend strongly on the functional from which G₀W₀ starts.", "host's_gap_eV": 3.52, "levels": {"(+2/0)": {"r²SCAN+rVV10's_level_as_percent_of_HSE06's_gap": 63, "G₀W₀'s_level_above_its_valence_band_eV": 2.2, "as_percent_of_its_gap": 62, "steps": [{"from_charge": 2, "to_charge": 1, "G₀W₀'s_level_with_the_atoms_held_eV": 2.86, "r²SCAN+rVV10's_relaxation_energy_eV": 0.61, "change_in_a_larger_supercell_eV": 0.06}, {"from_charge": 0, "to_charge": 1, "G₀W₀'s_level_with_the_atoms_held_eV": 0.78, "r²SCAN+rVV10's_relaxation_energy_eV": 1.29, "change_in_a_larger_supercell_eV": 0.01}]}}}}, "HSE06": {"method": {"name": "HSE06 supercell at one k-point, with the atoms relaxed from where r²SCAN+rVV10 left them after a search in PBEsol, and corrected for its size, with r²SCAN+rVV10's changes of energy in a larger supercell of 96 atoms", "program": "Our DFT code, after the semilocal runs in VASP 6.6.1, with our own scripts for the search, the relaxations and the size correction", "known_error": "As it's run here, against 18 measured levels of s and p elements on a site (13 in Si or Ge), this method was 0.08 eV off on average, or 9% of the gap (36% at worst), and mostly too high, where guessing mid-gap is 32% off. That passed our mark. The tests of the method as it's run here weren't blind: the calculation, and our rules for which values count, were refined after results on those cases had been seen, though nothing was fitted to them."}, "values": {"host_band_gap_eV": 2.94, "stable_charges": [2, 0], "further_charges_may_be_stable": true, "transition_levels": [{"charges": "+2/0", "above_valence_band_eV": 1.95, "below_conduction_band_eV": 1.0}]}}, "DD-RSH-CAM": {"method": {"name": "DD-RSH-CAM supercell at one k-point, with the atoms relaxed from where r²SCAN+rVV10 left them after a search in PBEsol, and corrected for its size, with r²SCAN+rVV10's changes of energy in a larger supercell of 96 atoms", "program": "Our DFT code, after the semilocal runs in VASP 6.6.1, with our own scripts for the search, the relaxations and the size correction", "known_error": "As it's run here, against 16 measured levels of s and p elements on a site (13 in Si or Ge), this method was 0.10 eV off on average, or 10% of the gap (42% at worst), and mostly too high, where guessing mid-gap is 31% off. That passed our mark. It gave no value for 2 more. The tests of the method as it's run here weren't blind: the calculation, and our rules for which values count, were refined after results on those cases had been seen, though nothing was fitted to them."}, "values": {"host_band_gap_eV": 3.75, "stable_charges": [2, 0], "transition_levels": [{"charges": "+2/0", "above_valence_band_eV": 2.41, "below_conduction_band_eV": 1.34}]}}}, "agreement": "The functionals r²SCAN+rVV10, HSE06 and DD-RSH-CAM agree that this defect can turn positive (a donor level), and that it is stable at a charge of +2 and 0. A level counts here however deep it is, and needn't dope the crystal. Further charges may be stable in r²SCAN+rVV10 and HSE06. The one level that can be compared is (+2/0): r²SCAN+rVV10, HSE06 and DD-RSH-CAM put it 63%, 66% and 64% of the way up their gaps, and differ by 3% of the gap. These results aren't independent: the hybrids start from r²SCAN+rVV10's structures and spins, or from each other's, and try no other charge, and r²SCAN+rVV10 takes HSE06's band edges.", "formation_energy_from_the_elements_in_mid_gap": {"about": "The guest comes from its element at 0 K, and any atom that it replaces returns to its own, so no compound limits their chemical potentials. The Fermi level is in the middle of HSE06's gap, and each method has its own lowest charge there. The elements have r²SCAN's structures and magnetic orders in each method, but for weak moments and moves worth under 0.05 eV, and any change that r²SCAN found in a larger supercell is added in each. Unless it's noted otherwise, the r²SCAN and rev-vdW-DF2 values are VASP's, shifted by our DFT code's difference from it on single points in r²SCAN. The HSE06 value comes from the same code and supercells as its levels, with no dispersion forces. The rev-vdW-DF2 value comes from single points in VASP on r²SCAN's structures and spins, at each charge within 0.5 eV of the lowest in r²SCAN. HSE06's and rev-vdW-DF2's formation energies haven't been checked against measurements.", "r²SCAN+rVV10": {"program": "VASP, shifted towards our DFT code", "charge": 2, "energy_eV": 2.1}, "HSE06": {"program": "our DFT code", "charge": 2, "energy_eV": 2.09, "by_charge_with_fermi_level_at_valence_band_top_eV": {"+2": -0.85, "0": 3.04}}, "rev-vdW-DF2": {"program": "VASP, shifted towards our DFT code", "charge": 2, "energy_eV": 1.88}, "agreement": {"on_the_sign": "they agree", "spread_eV": 0.22, "spread_as_percent_of_the_mean_size": 11}}, "explaining_quantities": {"about": "These are for the first supercell, and the charges that came out stable, except those whose energy is only an estimate. Each functional relaxes from the last one's structure, and stops once it's predicted to gain under 8 meV more (16 in r²SCAN, after its first step), so distances may be a few hundredths of an Å off its own minimum, or still the last one's. One k-point can split bonds that should be equal, by as much as 6% for a soft centre in a narrow gap, and so a splitting of that size doesn't show a real distortion. A guest's move off its site may be false too. Orbitals are Kohn–Sham ones at the supercell's one k-point, which misses the band edges, and count from that functional's own valence-band top with no correction for the cell's charge, so they aren't transition levels. The nearest atoms needn't all be bonded.", "host_band_edges_on_r²SCAN+rVV10's_structure_with_the_mean_potentials_aligned": {"r²SCAN+rVV10": {"valence_band_top_eV": 0.0, "conduction_band_bottom_eV": 2.42}, "HSE06": {"valence_band_top_eV": -0.35, "conduction_band_bottom_eV": 2.6}}, "host_static_permittivity_in_r²SCAN_principal_values": [7.8, 8.1, 8.1], "r²SCAN+rVV10": {"moments_and_shares": "within VASP's atomic spheres", "nearest_atoms_of_the_replaced_atom_Å": {"Se": [2.47, 2.47, 2.47, 2.47]}, "by_charge": {"+2": {"nearest_atoms_Å": {"Se": [2.3, 2.3, 2.31, 2.31]}, "guest_off_its_site_Å": 0.01, "largest_move_of_a_host_atom_Å": 0.17, "the_cell's_moment_μB": 0, "highest_filled_orbital": {"eV": -0.31, "percent_on_the_guest": 0}, "lowest_empty_orbital": {"eV": 2.43, "percent_on_the_guest": 28}}, "0": {"nearest_atoms_Å": {"Se": [2.4, 2.45, 2.46], "Mg": [2.93, 2.96]}, "guest_off_its_site_Å": 1.59, "largest_move_of_a_host_atom_Å": 0.16, "the_cell's_moment_μB": 0, "highest_filled_orbital": {"eV": 0.61, "percent_on_the_guest": 30}, "lowest_empty_orbital": {"eV": 3.13, "percent_on_the_guest": 34}}}}, "HSE06": {"moments_and_shares": "Hirshfeld's and Voronoi's, in our DFT code", "nearest_atoms_of_the_replaced_atom_Å": {"Se": [2.47, 2.47, 2.47, 2.47]}, "by_charge": {"+2": {"no_atom_moved_in_this_functional": true, "nearest_atoms_Å": {"Se": [2.31, 2.31, 2.31, 2.31]}, "guest_off_its_site_Å": 0.01, "largest_move_of_a_host_atom_Å": 0.17, "the_cell's_moment_μB": 0, "highest_filled_orbital": {"eV": -0.34, "percent_on_the_guest": 0}, "lowest_empty_orbital": {"eV": 3.03, "percent_on_the_guest": 19}}, "0": {"nearest_atoms_Å": {"Se": [2.39, 2.43, 2.43], "Mg": [2.91, 2.94]}, "guest_off_its_site_Å": 1.6, "largest_move_of_a_host_atom_Å": 0.16, "the_cell's_moment_μB": 0, "highest_filled_orbital": {"eV": 0.72, "percent_on_the_guest": 33}, "lowest_empty_orbital": {"eV": 3.77, "percent_on_the_guest": 27}}}}, "DD-RSH-CAM": {"moments_and_shares": "Hirshfeld's and Voronoi's, in our DFT code", "nearest_atoms_of_the_replaced_atom_Å": {"Se": [2.48, 2.48, 2.48, 2.48]}, "by_charge": {"+2": {"nearest_atoms_Å": {"Se": [2.28, 2.28, 2.28, 2.29]}, "guest_off_its_site_Å": 0.01, "largest_move_of_a_host_atom_Å": 0.2, "the_cell's_moment_μB": 0, "highest_filled_orbital": {"eV": -0.35, "percent_on_the_guest": 0}, "lowest_empty_orbital": {"eV": 3.86, "percent_on_the_guest": 18}}, "0": {"nearest_atoms_Å": {"Se": [2.38, 2.42, 2.42], "Mg": [2.92, 2.94]}, "guest_off_its_site_Å": 1.59, "largest_move_of_a_host_atom_Å": 0.16, "the_cell's_moment_μB": 0, "highest_filled_orbital": {"eV": 0.88, "percent_on_the_guest": 34}, "lowest_empty_orbital": {"eV": 4.53, "percent_on_the_guest": 27}}}}}, "structure": {"host": {"relaxed_in": "r²SCAN+rVV10", "relaxed_by": "our DFT code", "cell": {"a": 4.081, "c": 5.816}, "sites": [["Mg", "1a", 0, 0, 0], ["Zn", "1c", 0.5, 0.5, 0.5], ["Se", "2g", 0, 0.5, 0.2628]], "starting_structure": "an ordered model of a disordered alloy, made by putting other elements into a structure from the Materials Project or the Crystallography Open Database and relaxing it with the learned potential PET-OMat"}, "defect_in_r²SCAN+rVV10": {"supercell_vectors_Å": [[-4.081, -8.161, -5.816], [4.081, -8.161, 5.816], [-8.161, 4.081, 5.816]], "the_16_nearest_atoms_from_the_guest_by_charge_Å": {"+2": [["Se", 1.91, 0.0, -1.29], ["Se", 0.0, -1.92, 1.27], ["Se", 0.0, 1.92, 1.29], ["Se", -1.91, 0.0, -1.29], ["Mg", 2.1, 1.98, 2.92], ["Mg", -2.09, -2.01, 2.92], ["Mg", -2.08, 1.99, 2.94], ["Mg", 2.08, -2.0, 2.94], ["Mg", 2.01, -2.08, -2.93], ["Mg", -1.98, -2.09, -2.95], ["Mg", -2.0, 2.1, -2.93], ["Mg", 2.01, 2.09, -2.93], ["Zn", -4.15, 0.01, 0.11], ["Zn", 4.15, -0.02, 0.1], ["Zn", 0.02, 4.18, -0.11], ["Zn", 0.0, -4.19, -0.12]], "0": [["Se", 0.0, 0.8, 2.27], ["Se", 2.04, -1.31, -0.4], ["Se", -2.06, -1.28, -0.4], ["Mg", 1.98, 0.75, -2.02], ["Mg", -2.03, 0.78, -2.01], ["Zn", 0.0, 2.94, 0.93], ["Se", 2.06, 2.78, -0.45], ["Se", -2.06, 2.82, -0.44], ["Se", -0.02, 0.73, -3.61], ["Se", -0.01, -3.26, 2.2], ["Mg", 1.98, -3.35, -1.96], ["Mg", -2.02, -3.34, -1.95], ["Mg", -2.09, 0.69, 3.8], ["Mg", 2.08, 0.71, 3.82], ["Zn", 4.13, -1.33, 0.98], ["Zn", -4.14, -1.3, 1.0]]}}}, "notes": {"on all the methods": ["Charges from +2 to −2 were calculated, in a supercell of 48 atoms whose images lie 10.8 Å apart. There, at one mean-value k-point, away from Γ, VASP relaxed 51 defect structures with PBEsol, and then, with r²SCAN+rVV10, the best at each charge that the defect held. A relaxation stops, often at its first step in the second functional, once it is predicted to gain under 4 meV more in the first or 8 meV in the second (16 after its first step), and that gain is counted. One that runs out of steps may have up to 50 meV left. The size correction (after Kumagai and Oba) uses a static permittivity of 7.8 to 8.1 by axis. Of the structures in PBEsol, 24 began from random distortions, at charges of +2, +1, 0 and −1. Where PBEsol left other forms near the best there, the lowest few were relaxed in r²SCAN+rVV10 too. Last, six in PBEsol began from the best structure of a nearby charge. That stage found no clearly lower state that is counted.", "Only the nearest neighbours are listed, so longer bonds may be left out.", "Every value leaves out spin–orbit coupling, which in r²SCAN+rVV10 narrows the host's gap by 0.12 eV (5%).", "The host was relaxed with its symmetry kept. On a coarser k-mesh that both codes took, VASP's gap with the supercell's PAW files differs from our DFT code's in HSE06 by −0.015 eV (−0.5%), and in DD-RSH-CAM by −0.023 eV (−0.6%).", "DD-RSH-CAM's share of exact exchange comes from the electronic permittivity in r²SCAN, and wasn't made self-consistent. Fitted to the screening in the random-phase approximation on r²SCAN's bands, its inverse range is 1.19 Å⁻¹.", "The search can still miss a lower structure. In 91 settled defects of a random sample, twelve further random starting structures at each charge that they held lowered the least energy at some Fermi level by over 0.1 eV in 11, in r²SCAN's first supercell. The median of those falls was 0.4 eV (17% of the gap), and the largest 1.9 eV. Counting unstable charges too, 27 of 424 states fell by over 0.1 eV. This record's values include no such further random structures.", "To scale any error here, 0.1 eV is 3.4% of this crystal's gap in HSE06. The tests and other runs of ours that the methods' notes cite mostly used earlier builds of the programs."], "on r²SCAN+rVV10": ["Aligned by the mean electrostatic potential, HSE06's valence-band top lies 0.35 eV below r²SCAN+rVV10's, and its conduction-band bottom 0.18 eV above r²SCAN+rVV10's, whose gap is 2.42 eV with the supercell's settings. Unless it is said below, a deep level stays put while those edges move, so its depth changes by that edge's shift.", "With r²SCAN+rVV10, VASP also relaxed the states that are stable or nearly so in a larger supercell, of 96 atoms whose images lie 14.2 Å apart, and corrected them likewise. That changed their energies by −0.05 eV at +2, +0.01 eV at +1, +0.02 eV at 0 and +0.05 eV at −1. The results include those changes, while the structures and the relaxation that follows a capture are the first cell's. Any other charge takes the change of the nearest one that was repeated. Counting from the valence-band top, the first cell alone gave (+2/+1) at 1.82 eV; (+1/0) at 1.84 eV.", "The level (+2/0) takes more than one electron at once, but there the charge +1 lies 0.02 eV higher, so near that a negative U isn't shown. No negative state was found to be stable in the gap (though the crossing (0/−1) lies only 0.20 eV inside the conduction band).", "At a charge of +2, it has 4 Se at 2.31 Å, where Zn had 4 Se at 2.46 Å. At a charge of 0, it has 3 Se at 2.40 to 2.46 Å and 1 Mg at 2.93 Å, where Zn had 4 Se at 2.46 Å (of which 1 Se is now 3.93 Å away), and lies 1.6 Å off the site.", "These energies put the crystal 29 meV per atom above its competing phases of other formulas, which is within the functional's error, so it is taken as level with them, which narrows the chemical potentials' range or fixes them.", "At a charge of 0 the defect can capture a hole from the valence-band top, which frees 1.85 eV. The atoms then rearrange, by 8.9 amu^½ Å in mass-weighted distance, and give 1.29 eV to phonons, so the emission peaks at 0.55 eV. Of that relaxation, 0.08 eV is the correction for the cell's size, mostly for the ions' polarisation beyond it. The motion and its forces are only those within the cell. An atom moves by 1.5 Å or more, even to the nearest copy of the final structure. Any error in HSE06's gap passes into these energies. This capture is at the level (+1/0), 1.85 eV above the valence-band top and 1.10 eV below the conduction-band bottom. That isn't among the levels above, since the state at a charge of +1 misses being stable by 0.02 eV where it comes nearest. In that state, with one unpaired electron and 65% of the atoms' spin on one Si and two Se, it has 4 Se at 2.46 Å, where Zn had 4 Se at 2.46 Å. One pair of parabolas doesn't describe so long a move, so the phonons' energy, the Huang–Rhys factor and the barrier can't be trusted. By these energies so much of what the capture frees goes to phonons that it would hardly give light, so its peak and width are only for information. In our tests of an earlier version of this method in GaN, emission peaks were 0.15 to 0.9 eV too low, or 4 to 26% of its gap.", "With the Fermi level at the valence-band top, the formation energy is 9.12 eV at a charge of −2. By these runs that charge is never stable, and in a larger cell the defect may not keep it.", "With the Fermi level less than 0.83 eV above the valence-band top its energy is below zero, so it would form until it had pushed the Fermi level back.", "HSE06 often makes so wide a gap too narrow, by a few tenths of an eV or, in the widest, by over 2 eV, so levels may lie further from one edge or both than is given, and one just inside the true gap may be missed. The edges' error also passes into the formation energies of charged states, and of those with a shallow or localised carrier.", "The chemical potentials rest on energies at 0 K in r²SCAN+rVV10, by our DFT code, of the elements, the host and any competing phases, each relaxed within its symmetry and searched for lower magnetic states in small cells. Those phases were picked from lists of known and predicted crystals by earlier calculations and learned potentials' estimates, so one may have been missed. Unmeasured cells that seem to be only the host with a little of the guest weren't counted."], "on HSE06": ["Our DFT code then relaxed the perfect cell and five of the defect's structures in HSE06, on the same lattice but without dispersion forces. The perfect cell's atoms moved by up to 0.01 Å, which gained 0.00 eV, and the defect's structures were given the same moves beforehand. The valence-band top and the gap of 2.94 eV are HSE06's by our DFT code for the crystal's own cell, whose atoms were relaxed likewise, but on a k-mesh and with its symmetry kept. That hardly changed the gap.", "At each structure's end our DFT code searched for a lower electronic state, with the net spin free. The atoms were held in that search, so it can miss a state that is lower only once they have moved. For the states that count it found none more than 0.03 eV lower.", "With r²SCAN+rVV10, VASP also relaxed the states that are stable or nearly so in a larger supercell, of 96 atoms whose images lie 14.2 Å apart, and corrected them likewise. That changed their energies by −0.05 eV at +2, +0.01 eV at +1, +0.02 eV at 0 and +0.05 eV at −1. HSE06 wasn't run in that cell, and its energies at those charges are given the same changes. Any other charge takes the change of the nearest one that was repeated.", "As the Fermi level rises through the gap, the defect's charge goes from +2 to 0. (+2/0) lies 1.95 eV above the valence-band top and 1.00 eV below the conduction-band bottom. It takes more than one electron at once, but there the charge +1 lies 0.08 eV higher, so near that a negative U isn't shown. No negative state was found to be stable in the gap (though the crossing (0/−1) lies only 0.34 eV inside the conduction band).", "Counting from the valence-band top, the study from r²SCAN+rVV10's energies, in the same gap, has (+2/0) at 1.86 eV.", "At a charge of +2, it has 4 Se at 2.31 Å, where Zn had 4 Se at 2.47 Å. At a charge of 0, it has 3 Se at 2.39 to 2.43 Å and 1 Mg at 2.91 Å, where Zn had 4 Se at 2.47 Å (of which 1 Se is now 3.92 Å away), and lies 1.6 Å off the site.", "The defect's own relaxation in HSE06 gained 0.00 eV at +2, 0.01 eV at +1, 0.01 eV at 0, 0.00 eV at −1 and 0.01 eV at −2.", "The following capture's numbers are only for information, and aren't settled, since one of its two states isn't counted as stable. At a charge of 0 the defect can capture a hole from the valence-band top, which frees 1.86 eV. The atoms then rearrange, by 9.0 amu^½ Å in mass-weighted distance, and give 1.35 eV to phonons, so the emission peaks at 0.51 eV. Of that relaxation, 0.08 eV is the correction for the cell's size, mostly for the ions' polarisation beyond it. The motion and its forces are only those within the cell. An atom moves by 1.5 Å or more, even to the nearest copy of the final structure. By the forces that set off that motion, the phonons' mean energy is 20 meV, and so the Huang–Rhys factor is 67. That makes the band 0.39 eV wide at half its height in the cold, and 0.64 eV at 300 K. The two states' parabolas cross 0.05 eV up, which is the classical barrier to capture without light. Any error in HSE06's gap passes into these energies. This capture is at the level (+1/0), 1.86 eV above the valence-band top and 1.08 eV below the conduction-band bottom. That isn't among the levels above, since the state at a charge of +1 misses being stable by 0.08 eV where it comes nearest. In that state, with one unpaired electron and 74% of the atoms' spin on one Si and four Se, it has 4 Se at 2.42 to 2.46 Å, where Zn had 4 Se at 2.47 Å.", "HSE06 often makes so wide a gap too narrow, by a few tenths of an eV or, in the widest, by over 2 eV, so levels may lie further from one edge or both than is given, and one just inside the true gap may be missed."], "on DD-RSH-CAM": ["Our DFT code then relaxed the perfect cell and five of the defect's structures in DD-RSH-CAM, on the same lattice but without dispersion forces. The perfect cell's atoms moved by up to 0.02 Å, which gained 0.04 eV, and the defect's structures were given the same moves beforehand. The valence-band top and the gap of 3.75 eV are DD-RSH-CAM's by our DFT code for the crystal's own cell, whose atoms were relaxed likewise, but on a k-mesh and with its symmetry kept. That widened the gap by 0.01 eV. DD-RSH-CAM's share of exact exchange falls from 100% at short range to 19% at long range, which is the inverse of the crystal's electronic permittivity, and is half way between at 0.4 Å.", "At each structure's end our DFT code searched for a lower electronic state, with the net spin free. The atoms were held in that search, so it can miss a state that is lower only once they have moved. For the states that count it found none more than 0.03 eV lower.", "With r²SCAN+rVV10, VASP also relaxed the states that are stable or nearly so in a larger supercell, of 96 atoms whose images lie 14.2 Å apart, and corrected them likewise. That changed their energies by −0.05 eV at +2, +0.01 eV at +1, +0.02 eV at 0 and +0.05 eV at −1. DD-RSH-CAM wasn't run in that cell, and its energies at those charges are given the same changes. Any other charge takes the change of the nearest one that was repeated.", "As the Fermi level rises through the gap, the defect's charge goes from +2 to 0. (+2/0) lies 2.41 eV above the valence-band top and 1.34 eV below the conduction-band bottom. It takes more than one electron at once (negative U), and there the charge +1 lies 0.10 eV higher. No negative state was found to be stable in the gap (though the crossing (0/−1) lies only 0.02 eV inside the conduction band).", "Counting from the valence-band top, the study from r²SCAN+rVV10's energies, in HSE06's gap of 2.9 eV, has (+2/0) at 1.86 eV. That puts (+2/0) 1.08 eV below HSE06's conduction-band bottom.", "At a charge of +2, it has 4 Se at 2.28 Å, where Zn had 4 Se at 2.47 Å. At a charge of 0, it has 3 Se at 2.38 to 2.42 Å, where Zn had 4 Se at 2.47 Å (of which 1 Se is now 3.90 Å away), and lies 1.6 Å off the site.", "At a charge of −2 it can rearrange, but the best such structure that was found misses being stable by 0.65 eV where it comes nearest: it has 3 Se at 2.64 to 2.72 Å and 2 Mg at 2.96 Å, where Zn had 4 Se at 2.47 Å (of which 1 Se is now 3.27 Å away), and lies 0.9 Å off the site.", "The defect's own relaxation in DD-RSH-CAM gained 0.02 eV at +2, 0.02 eV at +1, 0.02 eV at 0, 0.01 eV at −1 and 0.02 eV at −2.", "The following capture's numbers are only for information, and aren't settled, since one of its two states isn't counted as stable. At a charge of 0 the defect can capture a hole from the valence-band top, which frees 2.31 eV. The atoms then rearrange, by 8.9 amu^½ Å in mass-weighted distance, and give 1.38 eV to phonons, so the emission peaks at 0.93 eV. Of that relaxation, 0.08 eV is the correction for the cell's size, mostly for the ions' polarisation beyond it. The motion and its forces are only those within the cell. An atom moves by 1.5 Å or more, even to the nearest copy of the final structure. By the forces that set off that motion, the phonons' mean energy is 21 meV, and so the Huang–Rhys factor is 65. That makes the band 0.40 eV wide at half its height in the cold, and 0.65 eV at 300 K. The two states' parabolas cross 0.16 eV up, which is the classical barrier to capture without light. Any error in DD-RSH-CAM's gap passes into these energies. This capture is at the level (+1/0), 2.31 eV above the valence-band top and 1.44 eV below the conduction-band bottom. That isn't among the levels above, since the state at a charge of +1 misses being stable by 0.10 eV where it comes nearest. In that state, with one unpaired electron and 75% of the atoms' spin on one Si and four Se, it has 4 Se at 2.41 to 2.45 Å, where Zn had 4 Se at 2.47 Å."]}, "run_times": ["HSE06 single point, with a search for lower states, in our DFT code, 2 runs (48 atoms): 129 to 162 s each on 8 vCPUs (AMD EPYC).", "HSE06 relaxation, with a search for lower states, in our DFT code, 7 runs (48 atoms): 86 to 812 s each on 8 vCPUs (AMD EPYC, Intel Xeon).", "HSE06 band edges of the host in our DFT code (4 atoms): 5 s on 16 vCPUs (AMD EPYC).", "HSE06 relaxation of the host's own cell in our DFT code (4 atoms): 27 s on 8 vCPUs (Intel Xeon).", "HSE06 band edges of the host in our DFT code (4 atoms): 19 s on 8 vCPUs (Intel Xeon).", "DD-RSH-CAM single point, with a search for lower states, in our DFT code, 2 runs (48 atoms): 187 to 221 s each on 8 vCPUs (AMD EPYC).", "DD-RSH-CAM relaxation, with a search for lower states, in our DFT code, 7 runs (48 atoms): 173 to 510 s each on 8 vCPUs (AMD EPYC, Intel Xeon).", "DD-RSH-CAM band edges of the host in our DFT code (4 atoms): 6 s on 16 vCPUs (AMD EPYC).", "DD-RSH-CAM relaxation of the host's own cell in our DFT code (4 atoms): 16 s on 8 vCPUs (Intel Xeon).", "DD-RSH-CAM band edges of the host in our DFT code (4 atoms): 14 s on 8 vCPUs (Intel Xeon).", "HSE06 single point of a reference in our DFT code, 2 runs (2 atoms): 7 to 15 s each on 8 vCPUs (AMD EPYC).", "r²SCAN+rVV10 single point, with a search for lower states, in our DFT code, 3 runs (48 atoms): 41 to 95 s each on 8 vCPUs (AMD EPYC, Intel Xeon).", "r²SCAN+rVV10 single point of a reference in our DFT code, 2 runs (2 atoms): 3 to 4 s each on 8 vCPUs (AMD EPYC).", "G₀W₀ of the host in our DFT code (4 atoms): 22 s on 16 vCPUs (Intel Xeon).", "G₀W₀ of a doped supercell in our DFT code, 2 runs (48 atoms): 137 to 969 s each on 16 vCPUs (AMD EPYC, Intel Xeon)."]}